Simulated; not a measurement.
{"formula": "MgBr2·6H2O", "space_group": "C2/m", "property": "relaxed structure and formation energy", "method": {"name": "r²SCAN+rVV10", "program": "dft", "known_error": "On molecular and organic crystals with hydrogen in our tests, none with a Hubbard U, it put 14 formation energies 0.1 eV per atom below their measured enthalpies, and made volumes 5% too small, on average. Its competing phases and elements may have used any of our builds. Put on one zero, their energies agreed within 0.13 meV per atom in nine of ten, but about one magnetic run in fifty ended in another state."}, "notes": ["A learned potential took the relaxation's first steps, and DFT finished it. No distortion of lower symmetry was looked for, except any that an order of spins or orbitals brings, so the crystal may be unstable against one.", "The hull is built from a list of measured and predicted phases of these elements, in the same method. Most of those were relaxed by a learned potential and then loosely by DFT, which in a few left the potential's cell as it was.", "The formation energy leaves out zero-point energy, which matters with so much hydrogen.", "The cohesive energy is relative to free atoms, and not to free molecules.", "A label such as O1 counts that element's sites, in the structure's order.", "The formation energy is relative to hcp Mg, O₂ molecules, H₂ molecules and solid Br₂.", "Our list of phases has no other structure of this formula, so none was compared.", "In a crystal of molecules, the gap in r²SCAN+rVV10 was typically 35 to 45% narrower than by G₀W₀ in our tests."], "structure": {"cell": {"a": 10.143, "b": 7.033, "c": 6.25, "beta": 92.86}, "sites": [["Mg", "2a", 0, 0, 0], ["O", "4i", 0.1946, 0, 0.1089], ["O", "8j", 0.047, 0.211, 0.7881], ["H", "4i", 0.2324, 0, 0.2553], ["H", "4i", 0.2669, 0, 1.0134], ["H", "8j", 0.0182, 0.299, 0.2756], ["H", "8j", 0.1185, 0.2001, 0.6914], ["Br", "4i", 0.315, 0, 0.6094]], "relaxed_in": "r²SCAN+rVV10", "before_relaxation": {"source": "a calculated one from the Materials Project", "space_group": "C2/m", "cell": {"a": 10.568, "b": 7.555, "c": 6.303, "beta": 93.65}, "sites": [["Mg", "2a", 0, 0, 0], ["O", "4i", 0.1881, 0, 0.1008], ["O", "8j", 0.0393, 0.1973, 0.7865], ["H", "4i", 0.2287, 0, 0.2453], ["H", "4i", 0.2528, 0, 0.9961], ["H", "8j", 0.0208, 0.2918, 0.2597], ["H", "8j", 0.1059, 0.1901, 0.6866], ["Br", "4i", 0.3192, 0, 0.6177]]}}, "values": {"formation_energy_eV_per_atom": -1.214, "energy_above_hull_meV_per_atom": 0, "cohesive_energy_eV_per_atom": 3.59, "band_gap_eV": 4.83, "gap_is_direct": false, "least_direct_gap_eV": 4.85, "density_g_per_cm3": 2.18, "volume_Å3_per_atom": 10.6, "magnetic_order": "none", "dimensions_of_bonding": 0, "is_polar": false, "nearest_neighbours_Å": {"O–H": 0.97, "Mg–O": 2.06, "H–Br": 2.29}, "neighbours": {"Mg": "6 O at 2.06 Å [MgO₆ octahedron]", "O1 and O2": "2 H at 0.97 to 0.98 Å (108° apart) and 1 Mg at 2.06 Å", "H1 and H3": "1 O at 0.97 to 0.98 Å, facing 1 Br at 2.29 to 2.33 Å (O–H···Br 173 to 178°)", "H2 and H4": "1 O at 0.97 Å, facing 1 Br at 2.51 to 2.60 Å (O–H···Br 142 to 143°)", "Br": "3 H (2 at 2.29 and 1 at 2.33 Å)"}, "lowest_mixture_of_other_formulas": [{"formula": "MgBr2·9H2O", "space_group": "C2/c", "share_of_atoms": 0.571, "formation_energy_eV_per_atom": -1.179, "structure_is_from": "the Materials Project"}, {"formula": "MgBr2·4H2O", "space_group": "P2_1/c", "share_of_atoms": 0.429, "formation_energy_eV_per_atom": -1.259, "structure_is_by_analogy": true}], "energy_above_that_mixture_meV_per_atom": -1}, "measured": ["Measured: density 2 g/cm³ (monoclinic, 298 K).", "Measured: density 2 g/cm³ (monoclinic).", "Measured: formation enthalpy -2407 kJ/mol for MgBr2(H2O)6 (monoclinic, 298.15 K).", "Measured: formation enthalpy -575.4 kcal/mol for MgBr2(H2O)6, or -1.188 eV/atom (298 K)."], "notes_on_the_results": {"notes": ["The strongest bonds, judged by their lengths, form separate MgO₆H₁₂ groups and single Br atoms, and the shortest contact between those is H–Br at 2.29 Å. Between atoms other than H it is O–Br at 3.26 Å.", "No moments survive from a start with parallel spins.", "The band gap is indirect, from the zone-boundary point k = (0, 0, 0.5) to Γ. The least direct gap lies at Γ. Here k is in the reciprocal axes of the conventional cell."]}, "run_times": {"relaxation_and_ground_state": ["The learned potential PET-MAD, first guess at the structure, which DFT may not use (21 atoms): 16 s on 4 vCPUs (AMD EPYC).", "r²SCAN+rVV10 single point (21 atoms, 48 k-points, spin-polarised): 6 s on 16 vCPUs (AMD EPYC).", "r²SCAN+rVV10 relaxation, 2 runs (21 atoms): 9 s (48 k-points, 11 steps) and 9 s (180 k-points, 2 steps) on 16 vCPUs (AMD EPYC).", "r²SCAN+rVV10 single point with band energies, 2 runs (21 atoms, 48 k-points): 5 s (bands at 20 k-points) and 6 s (bands at 98 k-points) on 16 vCPUs (AMD EPYC).", "Together these used 10 vCPU-minutes."]}}